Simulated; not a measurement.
{"formula": "Ti4MnIr5", "space_group": "P4/mmm", "property": "Mössbauer parameters", "of": {"nucleus": "193Ir"}, "method": {"name": "r²SCAN", "program": "dft", "known_error": "These runs use the DFT code's usual PAW data, as the ground state did."}, "notes": ["The hyperfine field rests on the calculated magnetic order, leaves out its orbital and dipolar parts, which can be as large, and isn't given as a value. It has hardly been tested at this nucleus, and may be several times off.", "Spin–orbit coupling is left out, which can move the gradients at and beside Ir. In our tests it moved some heavy elements' by next to nothing, and Bi's in Bi₂Se₃ by over half.", "The gradients are those of the magnetic state, whose order, uneven filling of the orbitals or slight distortion can give a site a gradient or an asymmetry that the structure's symmetry forbids.", "The remaining notes are on the crystal's structure and ground state.", "r²SCAN can give a metal moments that are too large, or that the real one lacks, and can choose the wrong order."], "caution": "The crystal's structure or ground state is in some doubt; see the notes after the results.", "structure": {"cell": {"a": 3.167, "c": 14.768}, "sites": [["Ti", "2g", 0, 0, 0.1965], ["Ti", "2g", 0, 0, 0.3999], ["Mn", "1a", 0, 0, 0], ["Ir", "1d", 0.5, 0.5, 0.5], ["Ir", "2h", 0.5, 0.5, 0.1024], ["Ir", "2h", 0.5, 0.5, 0.3008]], "relaxed_in": "r²SCAN", "starting_structure": "a calculated one from the Alexandria database"}, "values": {"sites": {"Ir1": {"isomer_shift_mm_per_s": 1.43, "quadrupole_splitting_mm_per_s": -1.88, "Vzz_1e21_V_per_m2": -12.2, "asymmetry": 0, "Vzz_axis": "along c (towards a neighbouring Ir)", "contact_hyperfine_field_T": null}, "Ir2": {"isomer_shift_mm_per_s": 0.82, "quadrupole_splitting_mm_per_s": -2.12, "Vzz_1e21_V_per_m2": -13.8, "asymmetry": 0, "Vzz_axis": "along c (towards a neighbouring Ir)", "contact_hyperfine_field_T": null}, "Ir3": {"isomer_shift_mm_per_s": 1.33, "quadrupole_splitting_mm_per_s": -2.12, "Vzz_1e21_V_per_m2": -13.7, "asymmetry": 0, "Vzz_axis": "along c (towards a neighbouring Ir)", "contact_hyperfine_field_T": null}}, "mean_isomer_shift_mm_per_s": 1.15}, "ground_state": {"method": "r²SCAN", "program": "dft", "energy_above_hull_meV_per_atom": 55, "magnetic_order": "ferromagnetic", "kind_of_order_is_decided_in_this_method": false}, "notes_on_the_results": {"notes": ["The parameters are for atoms at rest. Velocities are for the γ ray of 73 keV. The splitting has the sign of eQVzz, for the ground level's tabulated quadrupole moment Q of +751 mb (Stone, IAEA, INDC(NDS)-0833, 2021). A site's number counts its element's sites in the structure's order.", "At Ir1 the calculation gives a contact hyperfine field of −10.8 T, counted as positive along the crystal's net spin moment.", "At Ir2 the calculation gives a contact hyperfine field of −3.7 T, counted as positive along the crystal's net spin moment.", "At Ir3 the calculation gives a contact hyperfine field of +0.2 T, counted as positive along the crystal's net spin moment.", "By Löwdin's projections in the DFT code, Ir1's d orbitals hold 8.02 electrons, and dxy + dx²−y² − (dxz + dyz)/2 − dz² is +0.08, with z along the axis of Vzz; Ir2's d orbitals hold 8.07 electrons, and dxy + dx²−y² − (dxz + dyz)/2 − dz² is +0.01, with z along the axis of Vzz; Ir3's d orbitals hold 8.02 electrons, and dxy + dx²−y² − (dxz + dyz)/2 − dz² is +0.07, with z along the axis of Vzz. These counts move charge from anions to cations, so they compare only between sites with like neighbours, and to about 0.03 electron. A positive imbalance makes Vzz more positive, but uneven p orbitals, which aren't counted, often outweigh it.", "The isomer shift is against Ir metal, from the density at the nucleus by a straight line that is fitted to the measured shifts of 7 sites. So few sites make the known error itself unsure, and five of them are complex ions, which we calculated in salts of our own choice.", "The remaining notes are on the crystal's structure and ground state.", "The magnetic order is undecided, since the lowest states are too close to rank with confidence."]}, "run_times": {"this_property": ["r²SCAN single point with electric field gradients (10 atoms, 2,592 k-points, spin-polarised): 5.7 min on 4 vCPUs (Intel Xeon).", "r²SCAN single point with electric field gradients on a coarser k-mesh as a check (10 atoms, 1,176 k-points, spin-polarised): 2.4 min on 4 vCPUs (Intel Xeon).", "r²SCAN single point (10 atoms, 576 k-points, spin-polarised): 1.8 min on 4 vCPUs (AMD EPYC).", "Together these used 39 vCPU-minutes."]}}